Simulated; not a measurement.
{"material": "amorphous SiO₂/largely crystalline HfO₂ with an oxide layer of 75% In and 25% La", "family": "dipole layers between amorphous silica and largely crystalline hafnia", "design": {"dopant": "La", "codopant": "In", "share": 75}, "added_cations_1e14_per_cm2": {"In": 5.44, "La": 1.81}, "method": "Learned potentials made this structure. NEP89 quenched the two films, and PET-MAD relaxed them, and then, with every mass set to 25 u, melted the middle of the stack at 5000 K, held it at 3200 K for 4.5 ps, cooled it to 1400 K in 9 ps and then to 100 K, and relaxed it. r²SCAN at 500 eV (PAW, Γ point, dipole correction) then relaxed it for up to 12 steps, towards 0.12 eV/Å. Atoms tagged 0 stayed where the potentials put them, and those tagged 2 moved as one body. The undoped stacks' and crystalline oxides' values were calculated beforehand in the DFT code, with the same PAW files. A threshold shift is the vacuum step of a blank, which is the same stack with a layer of HfO₂, less this stack's.", "check_against_measurements": "This method missed its check: for six elements, differences between mean shifts were 0.32 V off, where 0.25 was allowed and predicting no change gives 0.44. That supports a large change's direction, and not its size. The other quantities are unchecked. No measured shift was compared for In.", "limits": "There is no silicon channel, gate metal or fixed charge, and the layer was put at the interface by hand. The potentials have no explicit long-range electrostatics. PET-MAD's energies favour large dipoles more than r²SCAN's do, so it probably exaggerates differences between layers. The slab's free faces can set its gap. The melt's height is fixed by an assumed volume for each oxide, which the added thickness mostly repeats.", "note": "This is one small glass. Its step scatters from glass to glass by 0.6 to 1.2 V, depending on the layer, so only the mean of many is a prediction. A state's shares are as the DFT code divides it among the atoms, and another division would give other shares.", "zero_of_the_shifts": "The blank only adds HfO₂ to HfO₂, which should shift nothing, yet its vacuum step lies 0.26 ± 0.05 V from that of the stack with no layer, for an unknown cause. So the zero of these shifts is unsure by about that much, and those from the blank were mostly more negative than the measured ones. This layer's mean shift is negative from the blank and positive from the stack with no layer, so the calculation doesn't show which way it moves a threshold.", "threshold_shift_of_all_cells_V": {"mean": -0.252, "standard_error": 0.069, "cells": 127, "mean_from_the_stack_with_no_layer": 0.016}, "r2SCAN": {"vacuum_step_hafnia_less_silica_eV": 0.097, "slab_gap_eV": 2.141, "highest_filled_state_shares": {"Si": 0.0, "O": 0.95, "Hf": 0.05, "In": 0.0, "La": 0.0}, "lowest_empty_state_shares": {"Si": 0.05, "O": 0.54, "Hf": 0.01, "In": 0.4, "La": 0.01}, "threshold_shift_V": -1.713, "largest_force_left_eV_per_angstrom": 0.565, "dopants": {"In": {"effective_coordination_number": 4.62, "oxygen_bond_angstrom": 2.132, "share_of_its_oxygens_on_Si": 0.65, "share_of_its_oxygens_on_Hf": 0.25}, "La": {"effective_coordination_number": 5.02, "oxygen_bond_angstrom": 2.409, "share_of_its_oxygens_on_Si": 0.33, "share_of_its_oxygens_on_Hf": 0.56}}, "Si_O_Si_bridges": 41, "oxygens_on_one_Si": 14, "O_O_bonds": 0}, "structure_from_the_learned_potentials": {"cell_angstrom": [10.5, 10.5, 29.0], "elements": "Si O Si O O O O O O Si O O O O Si Si O Si O Si O O O O Si O Si Si O O Si O O Si Si Si O O O Si O Si O O O Si Si Si Si O O O O O O O O O O O Si Si O O Si O O Si O O O O Hf O O O O O O O O O O O Hf Hf Hf O Hf O O O O O Hf Hf O O Hf O Hf O O O Hf O O O O Hf Hf O O Hf O O O O Hf Hf O O Hf Hf O O Hf O O Hf O O O Hf Hf O O O Hf O Hf O Hf O O In O O In O La O In O O O La O In In O O In O", "tags": "11101010110010101110000110000110000010011010110111100110111000100001110011112122211211121222111221212222121122212221211121121112211112211221222211111111111111111111", "positions_angstrom": [[4.841, 9.821, 11.492], [0.119, 0.61, 10.236], [4.75, 6.914, 12.472], [9.895, 1.526, 6.152], [6.73, 0.877, 14.445], [2.95, 8.216, 5.43], [4.924, 8.574, 12.67], [3.954, 6.67, 8.855], [10.218, 4.248, 14.3], [3.756, 4.72, 14.315], [7.539, 0.433, 5.384], [5.524, 9.154, 5.355], [1.262, 7.78, 12.011], [8.316, 4.594, 7.796], [9.675, 9.798, 10.486], [4.426, 3.384, 8.678], [0.609, 2.296, 15.879], [7.143, 4.842, 8.844], [0.193, 6.912, 14.56], [0.412, 2.685, 6.695], [1.203, 8.597, 7.341], [1.874, 0.763, 8.319], [1.94, 2.366, 6.279], [7.157, 6.38, 9.395], [7.39, 5.914, 10.969], [10.326, 4.081, 6.13], [7.068, 9.426, 5.825], [8.041, 10.284, 8.425], [0.317, 2.795, 8.324], [5.104, 8.954, 10.112], [0.743, 5.391, 14.896], [9.375, 7.399, 7.375], [2.1, 6.208, 6.924], [9.219, 7.242, 5.758], [4.06, 9.236, 6.085], [2.875, 1.327, 7.129], [4.272, 4.258, 15.775], [3.12, 4.274, 8.35], [8.546, 5.795, 5.433], [9.916, 2.781, 14.964], [7.232, 3.025, 13.027], [1.636, 7.568, 6.152], [4.545, 2.944, 10.258], [5.764, 4.244, 8.325], [7.319, 4.265, 10.431], [7.864, 1.959, 14.061], [8.265, 1.59, 6.261], [4.033, 8.29, 9.086], [2.156, 7.205, 10.781], [9.455, 1.676, 13.764], [8.105, 10.1, 10.041], [0.289, 7.352, 5.225], [3.415, 0.221, 6.086], [8.786, 6.257, 11.586], [2.606, 8.513, 9.878], [9.588, 9.929, 8.089], [4.085, 3.476, 13.232], [3.347, 0.014, 11.548], [9.843, 9.548, 12.084], [7.849, 1.303, 7.839], [10.303, 8.498, 8.139], [2.657, 5.803, 8.399], [1.622, 6.115, 9.666], [7.112, 9.356, 7.457], [8.732, 4.411, 6.252], [4.313, 8.902, 7.636], [8.168, 8.371, 5.224], [1.018, 1.711, 9.369], [5.862, 0.524, 11.691], [10.271, 8.407, 9.777], [4.19, 2.051, 7.775], [7.878, 3.098, 5.759], [4.196, 10.023, 18.325], [0.812, 5.248, 16.454], [0.701, 5.984, 20.042], [4.143, 0.264, 16.116], [0.729, 4.286, 23.775], [5.868, 8.845, 17.857], [4.23, 4.286, 23.775], [0.73, 9.535, 23.776], [9.482, 1.876, 21.766], [4.218, 0.741, 20.004], [9.444, 3.582, 18.151], [7.73, 9.534, 23.775], [6.0, 2.157, 19.667], [4.2, 4.796, 18.4], [7.751, 10.018, 18.369], [4.231, 9.534, 23.775], [2.515, 7.441, 19.638], [5.981, 9.852, 21.956], [5.978, 1.879, 21.766], [9.481, 9.851, 21.955], [0.739, 9.782, 16.236], [7.71, 8.498, 19.741], [0.74, 4.739, 18.349], [2.479, 8.384, 23.346], [4.227, 7.094, 23.713], [0.715, 8.504, 19.862], [9.481, 3.135, 23.348], [6.032, 3.525, 17.977], [4.231, 5.719, 22.245], [7.732, 4.285, 23.776], [7.733, 7.093, 23.716], [4.232, 1.845, 23.723], [9.487, 7.351, 19.625], [2.48, 4.604, 21.957], [2.523, 8.88, 18.138], [4.292, 5.983, 20.105], [9.481, 4.599, 21.953], [5.981, 3.134, 23.349], [9.481, 8.384, 23.347], [7.661, 0.75, 20.105], [0.73, 7.093, 23.72], [4.232, 0.472, 22.25], [2.474, 7.13, 21.762], [8.26, 8.185, 14.322], [0.731, 1.844, 23.721], [4.275, 3.298, 19.837], [7.753, 4.753, 18.532], [0.728, 9.964, 18.418], [2.482, 1.882, 21.768], [9.547, 8.674, 17.991], [9.5, 2.157, 19.646], [2.48, 3.136, 23.35], [6.033, 0.894, 18.049], [4.289, 8.539, 19.846], [2.464, 2.184, 19.61], [5.982, 4.602, 21.958], [5.981, 7.127, 21.764], [5.96, 7.405, 19.578], [7.707, 5.983, 20.141], [1.963, 0.937, 13.582], [8.267, 2.81, 15.47], [7.732, 0.469, 22.248], [0.73, 5.721, 22.246], [0.795, 0.73, 20.105], [7.703, 3.284, 19.943], [7.73, 1.843, 23.718], [0.732, 0.472, 22.249], [0.743, 3.245, 19.877], [7.733, 5.718, 22.246], [9.484, 7.127, 21.764], [5.98, 8.384, 23.346], [2.482, 9.856, 21.959], [2.365, 0.886, 18.013], [1.479, 9.877, 12.362], [9.483, 0.71, 18.265], [6.01, 6.02, 18.107], [6.137, 2.588, 11.457], [9.322, 6.046, 18.137], [6.248, 9.159, 15.206], [2.515, 3.594, 18.105], [9.609, 8.595, 15.867], [7.907, 9.864, 16.361], [3.494, 6.608, 11.512], [2.612, 6.093, 18.2], [5.542, 2.259, 16.07], [4.55, 6.145, 13.884], [2.935, 2.169, 12.113], [9.616, 7.51, 12.888], [6.116, 6.313, 11.851], [2.185, 5.101, 14.172], [2.054, 0.813, 15.772], [1.775, 2.524, 10.508]]}, "structure_after_r2SCAN": {"cell_angstrom": [10.5, 10.5, 29.0], "elements": "Si O Si O O O O O O Si O O O O Si Si O Si O Si O O O O Si O Si Si O O Si O O Si Si Si O O O Si O Si O O O Si Si Si Si O O O O O O O O O O O Si Si O O Si O O Si O O O O Hf O O O O O O O O O O O Hf Hf Hf O Hf O O O O O Hf Hf O O Hf O Hf O O O Hf O O O O Hf Hf O O Hf O O O O Hf Hf O O Hf Hf O O Hf O O Hf O O O Hf Hf O O O Hf O Hf O Hf O O In O O In O La O In O O O La O In In O O In O", "tags": "11101010110010101110000110000110000010011010110111100110111000100001110011112122211211121222111221212222121122212221211121121112211112211221222211111111111111111111", "positions_angstrom": [[4.626, 9.816, 11.514], [0.092, 0.624, 10.237], [4.743, 6.974, 12.415], [9.895, 1.526, 6.152], [7.157, 0.601, 14.125], [2.95, 8.216, 5.43], [4.876, 8.611, 12.693], [3.954, 6.67, 8.855], [10.617, 3.879, 14.125], [4.177, 4.526, 14.07], [7.539, 0.433, 5.384], [5.524, 9.154, 5.355], [1.252, 7.947, 11.949], [8.316, 4.594, 7.796], [9.656, 9.798, 10.488], [4.426, 3.384, 8.678], [0.942, 2.051, 15.906], [7.124, 4.892, 8.812], [0.595, 6.526, 14.285], [0.412, 2.685, 6.695], [1.203, 8.597, 7.341], [1.874, 0.763, 8.319], [1.94, 2.366, 6.279], [7.133, 6.463, 9.258], [7.387, 6.078, 10.853], [10.326, 4.081, 6.13], [7.068, 9.426, 5.825], [8.041, 10.284, 8.425], [0.317, 2.795, 8.324], [5.049, 8.978, 10.139], [1.153, 5.044, 14.651], [9.375, 7.399, 7.375], [2.1, 6.208, 6.924], [9.219, 7.242, 5.758], [4.06, 9.236, 6.085], [2.875, 1.327, 7.129], [4.776, 3.971, 15.45], [3.12, 4.274, 8.35], [8.546, 5.795, 5.433], [10.34, 2.451, 14.853], [7.998, 2.532, 12.487], [1.636, 7.568, 6.152], [4.641, 2.929, 10.227], [5.764, 4.244, 8.325], [7.299, 4.414, 10.414], [8.382, 1.567, 13.732], [8.265, 1.59, 6.261], [4.018, 8.29, 9.077], [2.115, 7.295, 10.747], [10.018, 1.229, 13.683], [8.079, 10.098, 10.035], [0.289, 7.352, 5.225], [3.415, 0.221, 6.086], [8.784, 6.415, 11.437], [2.552, 8.506, 9.734], [9.588, 9.929, 8.089], [4.658, 3.432, 12.862], [3.068, -0.193, 11.424], [9.762, 9.552, 12.085], [7.849, 1.303, 7.839], [10.303, 8.498, 8.139], [2.657, 5.803, 8.399], [1.62, 6.131, 9.663], [7.112, 9.356, 7.457], [8.732, 4.411, 6.252], [4.313, 8.902, 7.636], [8.168, 8.371, 5.224], [1.029, 1.711, 9.38], [5.375, 0.713, 11.79], [10.25, 8.413, 9.769], [4.19, 2.051, 7.775], [7.878, 3.098, 5.759], [4.649, 9.938, 18.185], [1.315, 4.974, 16.212], [1.174, 5.933, 19.849], [4.651, 0.148, 15.965], [1.193, 4.241, 23.599], [6.316, 8.745, 17.667], [4.694, 4.241, 23.6], [1.194, 9.49, 23.6], [9.946, 1.832, 21.59], [4.67, 0.69, 19.83], [9.866, 3.481, 17.945], [8.194, 9.489, 23.599], [6.464, 2.097, 19.518], [4.668, 4.706, 18.278], [8.205, 9.956, 18.218], [4.695, 9.489, 23.6], [2.962, 7.354, 19.461], [6.445, 9.807, 21.78], [6.443, 1.834, 21.59], [9.945, 9.806, 21.779], [1.228, 9.639, 16.007], [8.166, 8.438, 19.562], [1.209, 4.651, 18.147], [2.943, 8.339, 23.17], [4.691, 7.049, 23.537], [1.169, 8.454, 19.7], [9.945, 3.09, 23.172], [6.492, 3.436, 17.797], [4.695, 5.674, 22.07], [8.196, 4.24, 23.6], [8.197, 7.048, 23.54], [4.696, 1.8, 23.547], [9.957, 7.268, 19.458], [2.944, 4.558, 21.781], [2.98, 8.787, 17.966], [4.741, 5.936, 19.925], [9.945, 4.554, 21.777], [6.445, 3.089, 23.173], [9.945, 8.338, 23.171], [8.124, 0.708, 19.922], [1.194, 7.048, 23.544], [4.696, 0.427, 22.074], [2.939, 7.085, 21.586], [8.648, 7.941, 14.347], [1.195, 1.799, 23.546], [4.748, 3.245, 19.707], [8.22, 4.684, 18.365], [1.187, 9.882, 18.262], [2.946, 1.837, 21.592], [10.009, 8.601, 17.832], [9.957, 2.092, 19.464], [2.944, 3.091, 23.174], [6.491, 0.797, 17.911], [4.753, 8.478, 19.674], [2.931, 2.112, 19.45], [6.446, 4.557, 21.782], [6.445, 7.082, 21.588], [6.42, 7.336, 19.412], [8.186, 5.936, 19.951], [2.365, 1.097, 13.574], [8.648, 2.49, 15.151], [8.196, 0.424, 22.072], [1.194, 5.676, 22.07], [1.269, 0.679, 19.911], [8.16, 3.24, 19.783], [8.194, 1.798, 23.542], [1.196, 0.427, 22.073], [1.199, 3.191, 19.658], [8.197, 5.674, 22.07], [9.948, 7.082, 21.588], [6.444, 8.339, 23.17], [2.946, 9.81, 21.783], [2.848, 0.785, 17.843], [1.234, 10.182, 12.536], [9.937, 0.616, 18.107], [6.466, 5.934, 17.945], [6.249, 2.702, 11.534], [9.814, 5.963, 17.946], [6.598, 8.998, 15.157], [3.019, 3.488, 17.926], [10.03, 8.522, 15.744], [8.326, 9.831, 16.202], [3.452, 6.695, 11.503], [3.061, 5.991, 18.017], [6.159, 2.094, 15.91], [4.722, 6.092, 13.778], [3.321, 2.019, 11.868], [9.899, 7.327, 12.818], [6.119, 6.499, 11.716], [2.566, 4.619, 13.891], [2.553, 0.744, 15.68], [1.854, 2.462, 10.509]]}, "run_times": ["melt and quench of 2 cells with the learned potential PET-MAD, 64 runs (164 atoms): 2,007 to 5,425 s each on 4 vCPUs (AMD EPYC, Intel Xeon).", "r²SCAN relaxation, 127 runs (164 atoms): 134 to 1,088 s each on 16 vCPUs (AMD EPYC, Intel Xeon).", "HSE06 single point, 4 runs (164 atoms): 428 to 749 s each on 16 vCPUs (AMD EPYC)."]}